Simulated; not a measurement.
{"formula": "KNaLiPS4", "space_group": "I-4", "property": "effective masses", "method": {"name": "r²SCAN without spin–orbit coupling or phonons, as the bare bands' conductivity masses, averaged over each edge's carriers at 300 K", "program": "The DFT code and BoltzTraP2 26.3.1", "known_error": "In our tests against HSE06 with spin–orbit coupling, r²SCAN's mean masses were 8% off for the electrons of 12 semiconductors and 13% off for the holes of nine, which were mostly too light."}, "notes": ["A carrier's mass is the harmonic mean over directions.", "The distance to the next band is the least at one k-point, among the states within 0.1 eV of the edge.", "Coordinates of k are in the reciprocal axes of the conventional cell.", "The remaining notes are on the crystal's structure and ground state.", "The gap in r²SCAN is typically 20 to 30% too narrow, by our tests."], "structure": {"cell": {"a": 6.727, "c": 8.096}, "sites": [["K", "2a", 0, 0, 0], ["Na", "2c", 0, 0.5, 0.25], ["Li", "2d", 0, 0.5, 0.75], ["P", "2b", 0, 0, 0.5], ["S", "8g", 0.1586, 0.1969, 0.6421]], "relaxed_in": "r²SCAN", "starting_structure": "a calculated one from the Open Quantum Materials Database"}, "values": {"electron_mass_mₑ": 0.84, "electron_masses_by_direction_mₑ": {"in the ab plane": 1.0, "along c": 0.63}, "electron_density_of_states_mass_mₑ": 0.85, "effective_density_of_conduction_states_at_300_K_per_cm3": 2e+19, "conduction_bottom_at": "zone-boundary point k = (0, 0, 1)", "distance_to_the_next_conduction_band_eV": 1.59, "hole_mass_mₑ": 2.3, "hole_masses_by_direction_mₑ": {"in the ab plane": 2.7, "along c": 1.8}, "hole_density_of_states_mass_mₑ": 4.0, "effective_density_of_valence_states_at_300_K_per_cm3": 2e+20, "valence_top_at": "zone-boundary point k = (0, 0, 1)", "distance_to_the_next_valence_band_eV": 0.0}, "ground_state": {"method": "r²SCAN", "program": "dft", "energy_above_hull_meV_per_atom": 0, "magnetic_order": "none"}, "notes_on_the_results": {"notes": ["Two bands meet at the valence top, to within 5 meV."]}, "run_times": {"this_property": ["r²SCAN single point with band energies (8 atoms, 4×4×4 k-mesh, bands at 46 k-points): 17 s on 4 vCPUs (AMD EPYC).", "r²SCAN single point with band energies, 4 runs (8 atoms, 4×4×4 k-mesh): from 6 s to 14 s (both of those: bands at 320 k-points) on 16 vCPUs, summing to 35 s.", "BoltzTraP2, band interpolation and Boltzmann transport (8 atoms, 4 bands, 440 irreducible k-points): 5 s on 4 vCPUs (AMD EPYC).", "Together these used 11 vCPU-minutes."]}}